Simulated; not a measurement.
{"formula": "Zr5MnSb3", "space_group": "P-62m", "property": "Mössbauer parameters", "of": {"nucleus": "121Sb"}, "method": {"name": "r²SCAN", "program": "dft", "known_error": "In our tests its isomer shifts missed 16 measured ones by 0.5 mm/s on average, and its quadrupole couplings missed 83 measured ones of various elements, three of them Sb's, by 10% in the median."}, "notes": ["The parameters are for atoms at rest. Velocities are for the γ ray of 37.13 keV. The coupling is eQVzz, for the ground level's tabulated quadrupole moment Q of −543 mb (Stone, IAEA, INDC(NDS)-0833, 2021). A site's number counts its element's sites in the structure's order.", "The hyperfine field rests on the calculated magnetic order, leaves out its orbital and dipolar parts, and isn't given as a value. At Sb in Pd₂MnSb it was 15% too large (Phys. Rev. C 13, OSTI 7362589).", "The isomer shift is against InSb, from the density at the nucleus by a straight line that is fitted to the measured shifts of 16 sites. In our tests that line put InSb itself at +0.47 mm/s, and not at zero. How well it ranks similar crystals hasn't been tested.", "Spin–orbit coupling is left out, which can move the gradients at and beside Sb. In our tests it moved some heavy elements' by next to nothing, and Bi's in Bi₂Se₃ by over half.", "The gradients are those of the magnetic state, whose order, uneven filling of the orbitals or slight distortion can give a site a gradient or an asymmetry that the structure's symmetry forbids.", "A range runs over a site's atoms, which the magnetic state makes differ.", "The remaining notes are on the crystal's structure and ground state.", "r²SCAN can give a metal moments that are too large, or that the real one lacks, and can choose the wrong order."], "structure": {"cell": {"a": 8.689, "c": 5.826}, "sites": [["Zr", "3f", 0.2555, 0, 0], ["Zr", "3g", 0.7137, 0, 0.5], ["Zr", "4h", "1/3", "2/3", 0.2518], ["Mn", "2e", 0, 0, 0.2854], ["Sb", "3f", 0.6093, 0, 0], ["Sb", "3g", 0.3725, 0, 0.5]], "relaxed_in": "r²SCAN", "starting_structure": "a calculated one from the Materials Cloud three-dimensional crystals database, as copied in the data set Massive Atomic Diversity"}, "values": {"sites": {"Sb1": {"isomer_shift_mm_per_s": 1.97, "quadrupole_coupling_mm_per_s": 1.73, "Vzz_1e21_V_per_m2": -3.95, "asymmetry": {"from": 0.09, "to": 0.24}, "Vzz_axis": "at right angles to c", "contact_hyperfine_field_T": null}, "Sb2": {"isomer_shift_mm_per_s": 1.92, "quadrupole_coupling_mm_per_s": 2.15, "Vzz_1e21_V_per_m2": -4.9, "asymmetry": {"from": 0.41, "to": 0.54}, "Vzz_axis": "at right angles to c", "contact_hyperfine_field_T": null}}, "mean_isomer_shift_mm_per_s": 1.94}, "ground_state": {"method": "r²SCAN", "program": "dft", "energy_above_hull_meV_per_atom": 56, "magnetic_order": "antiferromagnetic"}, "notes_on_the_results": {"notes": ["At Sb1 the calculation gives a contact hyperfine field of size 6.6 to 9.8 T.", "At Sb2 the calculation gives a contact hyperfine field of zero.", "By Löwdin's projections, Sb1's valence shell holds 1.49 s and 3.71 p electrons, of which the p orbital along the axis of Vzz holds 1.26 electrons, and the two across it 1.23 each on average; Sb2's valence shell holds 1.49 s and 3.66 p electrons, of which the p orbital along the axis of Vzz holds 1.24 electrons, and the two across it 1.21 each on average. These counts move charge from anions to cations, so they compare only between sites with like neighbours, and to about 0.03 electron. In our tests an imbalance of under 0.2 electron followed the gradient poorly. In a few test crystals an s electron was worth about −19 mm/s of shift, and a p electron +1.", "The remaining notes are on the crystal's structure and ground state.", "The crystal's relaxation began in space group P6_3/mcm with 18 atoms in the primitive cell, and didn't keep that symmetry.", "Against the structure on which the magnetic orders were first compared, the lowest one's relaxation shifts atoms by up to 0.21 Å."]}, "run_times": {"this_property": ["r²SCAN single point with electric field gradients, 2 runs (36 atoms, spin-polarised): 2.5 min (75 k-points) and 3.8 min (144 k-points) on 16 vCPUs (AMD EPYC).", "r²SCAN single point (36 atoms, 240 k-points, spin-polarised): 9.3 min on 16 vCPUs (AMD EPYC).", "Together these used 4.2 vCPU-hours."]}}